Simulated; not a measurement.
{"formula": "Tl3CrSb2Te6", "space_group": "C2/m", "property": "orbital make-up of the electronic states", "method": {"name": "r²SCAN+rVV10, with Löwdin's projections of the states", "program": "our DFT code", "known_error": "In our tests on 61 crystals, our DFT code and VASP agreed within 0.05 eV on a centre and 1 point on a share nine times in ten, but another choice of orbitals often changes a share by 10 to 60% of itself, and typically moves a centre by 0.1 eV, or by 0.3 for an early metal's d and 0.7 for a metal's p."}, "notes": ["Our DFT code projects the states on free atoms' orbitals, made orthogonal by Löwdin's method, and our own script averages over energy, so counts and shares are approximate.", "A shell's centre is the mean energy of the middle 80% of its filled states, over all its element's atoms, and its marks are the means around their 10% and 90% points. Its count includes its share of the bonds, so a formally empty shell has one too.", "Energies are from the Fermi level, and states are counted down to −17 eV. A shell may have gaps between its marks, so its centre is a mean and needn't be a level. Weight in a distant band can pull a mark far out, and the centre too.", "Densities of states are of both spins, and are converged to about 5%, except beside narrow peaks and in dips. Those at the Fermi level are averaged over about 0.1 eV, so beside a steep edge they take in its tail.", "The rest of the states lies in shells that aren't named, such as most elements' outer s, or in no orbital, as between the atoms. Most metals' empty p shells aren't projected on, so their neighbours' counts and shares take in part of that weight.", "These states are calculated without spin–orbit coupling, which would split Sb 5p, Te 5p and Tl 6p.", "The remaining notes are on the crystal's structure and ground state.", "r²SCAN+rVV10 can give a metal moments that are too large, or that the real one lacks, and can choose the wrong order."], "caution": "The crystal's structure or ground state is in some doubt; see the notes after the results.", "structure": {"cell": {"a": 7.451, "b": 12.903, "c": 8.266, "beta": 107.43}, "sites": [["Tl", "2a", 0, 0, 0], ["Tl", "4g", 0, 0.3234, 0], ["Cr", "2d", 0, 0.5, 0.5], ["Sb", "4h", 0, 0.1657, 0.5], ["Te", "4i", 0.2641, 0, 0.7113], ["Te", "8j", 0.2208, 0.3467, 0.7052]], "relaxed_in": "r²SCAN+rVV10", "starting_structure": "a calculated one from the Alexandria database"}, "values": {"filled_shells": {"Tl 6s": {"electrons_per_atom": 1.9, "centre_eV": -5.51, "lower_mark_eV": -6.9, "upper_mark_eV": -1.6}, "Tl 6p": {"electrons_per_atom": 1.2, "centre_eV": null, "lower_mark_eV": null, "upper_mark_eV": -1.2}, "Cr 3d": {"electrons_per_atom": 4.8, "centre_eV": -2.53, "lower_mark_eV": -4.0, "upper_mark_eV": -1.4}, "Sb 5s": {"electrons_per_atom": 1.9, "centre_eV": -9.02, "lower_mark_eV": -12.6, "upper_mark_eV": -1.8}, "Sb 5p": {"electrons_per_atom": 2.7, "centre_eV": null, "lower_mark_eV": null, "upper_mark_eV": -2.0}, "Te 5s": {"electrons_per_atom": 1.8, "centre_eV": -11.38, "lower_mark_eV": -12.6, "upper_mark_eV": -7.7}, "Te 5p": {"electrons_per_atom": 4.3, "centre_eV": -2.85, "lower_mark_eV": -5.8, "upper_mark_eV": -1.0}}, "states_at_the_fermi_level_per_eV_per_atom": 0.029, "mean_states_per_eV_per_atom_in_ranges_from_the_fermi_level": {"−1.5 to 0 eV": 0.43, "−0.3 to 0 eV": 0.038, "0 to 0.3 eV": 0.11, "0 to 1.5 eV": 0.42}, "shares_at_the_fermi_level_percent": {"Te 5p": 33, "Cr 3d": 30, "Tl 6p": 15, "Sb 5p": 8, "Te 5s": 6, "Tl 6s": 5, "the rest": 2}, "states_at_the_fermi_level_per_eV_per_atom_of_its_element": {"Tl 6s": 0.006, "Tl 6p": 0.018, "Cr 3d": 0.11, "Sb 5s": 0.001, "Sb 5p": 0.013, "Te 5s": 0.004, "Te 5p": 0.019}}, "ground_state": {"method": "r²SCAN+rVV10", "program": "our DFT code", "energy_above_hull_meV_per_atom": 14, "magnetic_order": "ferromagnetic", "kind_of_order_is_decided_in_this_method": false}, "notes_on_the_results": {"notes": ["Part of Tl 6p lies far down, among the s bands, which pull its lower mark down to −11.8 eV, and can pull its centre too, which comes out at −4.49 eV, so neither is given as a value.", "Part of Sb 5p lies far down, among the s bands, which pull its lower mark down to −9.6 eV, and can pull its centre too, which comes out at −4.16 eV, so neither is given as a value.", "Within 1.5 eV of the Fermi level the density of states, per eV and atom and averaged over about 0.1 eV, is highest (0.81) at the lower end of that range. Within 1.5 eV of the Fermi level it is lowest (0.022) at −0.05 eV.", "The remaining notes are on the crystal's structure and ground state.", "The magnetic order is undecided, since the lowest states are too close to rank with confidence.", "The gap depends on the order: in r²SCAN+rVV10 and on the same k-points, another state, with opposed spins and no net moment, has a gap of 0.21 eV.", "The ground state's bands, in r²SCAN+rVV10, touch or overlap only slightly, and that functional can close a real gap.", "Spin–orbit coupling takes the ground state's density of states at the Fermi level from 0.03 to 0.05 per eV per atom."]}, "run_times": {"this_property": ["Our DFT code, r²SCAN+rVV10 single point with density of states (12 atoms, 180 k-points, 1,089-point k-mesh for the density of states, spin-polarised): 79 s on 16 vCPUs (AMD EPYC)."]}}